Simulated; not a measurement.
{"formula": "PtS2", "space_group": "P-3m1", "property": "point defect", "of": {"defect": "interstitial H"}, "method": {"name": "HSE06 supercell at one k-point, with the atoms held where r²SCAN+rVV10 left them after a search in PBEsol, and corrected for its size", "program": "VASP 6.6.1, with our DFT code for the band gap and the permittivities, our DFT code for the step to the valence-band top, and pydefect 0.10.1 for the correction", "known_error": "Hydrogen's levels were 0.09 eV from measured ones on average in eight semiconductors. Any check of this hybrid's levels against measurement, here or in the notes, used r²SCAN's step from the supercell's highest filled level to the valence-band top. None was repeated with the hybrid's own step, which is used here. That step is calculated in our DFT code, and is taken to be the same in VASP."}, "notes": ["Charges from +1 to −1 were calculated, in a supercell of 54 atoms whose images lie 10.7 Å apart. There, at one mean-value k-point, away from Γ, VASP relaxed eleven defect structures with PBEsol, and then, with r²SCAN+rVV10, the best at each charge that the defect held. A relaxation stops, often at its first step in the second functional, once it is predicted to gain under 4 meV more in the first or 8 meV in the second, and that gain is counted. One that runs out of steps may have up to 50 meV left. The size correction (after Kumagai and Oba) uses a static permittivity of 9.8 to 19.3 by axis.", "Only the nearest neighbours are listed, so longer bonds may be left out."], "caution": "The crystal's structure or ground state is in some doubt; see the notes after the results.", "values": {"host_band_gap_eV": 1.22, "stable_charges": [1, -1], "further_charges_may_be_stable": true, "transition_levels": [{"charges": "+1/-1", "above_valence_band_eV": 0.9, "below_conduction_band_eV": 0.32}]}, "structure": {"cell": {"a": 3.552, "c": 5.128}, "sites": [["Pt", "1a", 0, 0, 0], ["S", "2d", "1/3", "2/3", 0.2391]], "relaxed_in": "r²SCAN+rVV10", "starting_structure": "a calculated one from the Open Quantum Materials Database"}, "ground_state": {"method": "r²SCAN+rVV10", "program": "our DFT code", "energy_above_hull_meV_per_atom": 0, "magnetic_order": "none"}, "notes_on_the_results": {"notes": ["VASP then ran HSE06 on three of the defect's structures and on the perfect cell, with the atoms held. Those are the states that were stable in r²SCAN or might become so, and the hybrid hasn't tested any other charge. The valence-band top is the perfect cell's highest level, moved by HSE06's own step from its k-point to the true top, and the gap of 1.2 eV is HSE06's by our DFT code. These values leave out spin–orbit coupling, which widens the ground state's gap by 0.05 eV. The step from the perfect cell's highest filled level to the valence-band top is 0.23 eV, by two HSE06 runs in our DFT code on r²SCAN+rVV10's structures: the perfect supercell at its one k-point, and the crystal's own cell on a k-mesh. Having only one k-point shifts that level, usually downwards through the exact exchange, and counting the step from it cancels that error.", "As the Fermi level rises through the gap, the defect's charge goes from +1 to −1. (+1/−1) lies 0.90 eV above the valence-band top and 0.32 eV below the conduction-band bottom. It takes more than one electron at once, but there the charge 0 lies 0.08 eV higher, so near that a negative U isn't shown.", "Counting from the valence-band top, the study from r²SCAN+rVV10's energies, in the same gap, has (+1/−1) at 0.84 eV.", "At a charge of +1, it has 1 S at 1.37 Å. At a charge of −1, it has 1 S at 1.53 Å and 1 Pt at 1.68 Å.", "The remaining notes are on the crystal's structure and ground state.", "The crystal's relaxation began in space group C2/m with 3 atoms in the primitive cell, and ended within 0.03 Å of the higher symmetry of space group P-3m1.", "At its size, the gap in r²SCAN+rVV10 is typically 20 to 40% too narrow, by our tests, and can be under half the real one."]}, "run_times": {"this_property": ["Our DFT code, r²SCAN single point, 2 runs (3 atoms): 4 s (240 k-points) and 8 s (864 k-points) on 4 vCPUs.", "Our DFT code, r²SCAN single point with band energies, 3 runs (3 atoms, 450 k-points): from 4 s (bands at 47 k-points) to 7 s (bands at 232 k-points) on 4 vCPUs, summing to 15 s.", "Our DFT code, HSE06 single point with band energies (3 atoms, 288 k-points, bands at 3 k-points): 12 s on 16 vCPUs (AMD EPYC).", "Our DFT code, HSE06 single point (3 atoms, 288 k-points): 9 s on 16 vCPUs (Intel Xeon).", "Our DFT code, r²SCAN single point with band energies (3 atoms, 384 k-points, bands at 4 k-points): 4 s on 4 vCPUs (Intel Xeon).", "Our DFT code, r²SCAN DFPT Γ-point phonons, permittivity and Born charges with their ground state (3 atoms, 450 k-points, 1,323-point k-mesh for the density and further k-points of its own for the field's response): 48 s on 4 vCPUs (Intel Xeon).", "pydefect, finite-size charge corrections, 13 runs: 2 to 3 s each on 4 vCPUs, summing to 28 s.", "Our DFT code, HSE06 single point of the perfect supercell for the step to the valence-band top (54 atoms, 1 k-point): 7 s on 16 vCPUs (Intel Xeon).", "Our DFT code, HSE06 single point with band edges for the step to the valence-band top (3 atoms, 320 k-points): 3 s on 16 vCPUs (Intel Xeon).", "Its runs, timed or not, include those on the perfect crystal, and the semilocal search for the defect's structures."]}}